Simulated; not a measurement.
{"formula": "Ga2S3", "space_group": "Cc", "property": "the optical frequencies, with the atoms that move in each", "method": {"name": "lattice dynamics at Γ, starting from the crystal as relaxed in revPBE+D3", "program": "our DFT code", "run_in": "revPBE+D3", "as_run": ["Our DFT code calculated the vibrations at Γ by perturbation theory in revPBE+D3, for the relaxed crystal."], "in_general": "The harmonic frequencies at the zone centre of the primitive cell are calculated in the ground state's own method and magnetic order, for a metal or an insulator. They leave out the longitudinal shift, anharmonicity and the rest of the zone, so they can't show that a crystal is stable. Against 15 or more crystals' measurements, r²SCAN's and HSE06's highest frequency was typically 2 or 3% off, more if soft. Our DFT code gives the force constants, or VASP the forces on displaced atoms, from which our own scripts take them. The scripts impose the crystal's symmetry and the acoustic sum rule, and find the modes."}, "notes": ["Our DFT code calculated the vibrations at Γ by perturbation theory in revPBE+D3, for the relaxed crystal."], "structure": {"cell": {"a": 10.976, "b": 6.335, "c": 6.991, "beta": 120.98}, "sites": [["Ga", "4a", 0, 0.0696, 0], ["Ga", "4a", 0.1585, 0.4023, 0.4932], ["S", "4a", 0.02, 0.4215, 0.1078], ["S", "4a", 0.2107, 0.0804, 0.6353], ["S", "4a", 0.3612, 0.3962, 0.1126]], "relaxed_in": "revPBE+D3", "starting_structure": "a measured one from the Crystallography Open Database"}, "values": {"lowest_optical_vibration_at_Γ_in_cm⁻¹": 70, "highest_vibration_at_Γ_without_the_longitudinal_shift_in_cm⁻¹": 396}, "notes_on_the_results": {"notes": ["Optical vibrations at Γ in cm⁻¹, each with the element that has the largest share of its kinetic energy: 70 (61% Ga), 79 (65% Ga), 86 (72% S), 97 (75% Ga), 112 (76% Ga), 116 (60% S), 138 (61% Ga), 144 (66% Ga), 147 (54% Ga), 153 (67% Ga), 176 (55% S), 244 (88% S), 274 (52% S), 284 (60% S), 294 (59% S), 303 (70% S), 317 (80% S), 325 (84% S), 328 (78% S), 330 (80% S), 341 (93% S), 341 (87% S), 348 (94% S), 387 (70% S), 388 (67% S), 396 (77% S), 396 (76% S). In a polar crystal these are the transverse frequencies.", "Each element's frequency in cm⁻¹, if one of its atoms moved in every primitive cell, all in step, with the other atoms held, as a root mean square over sites and directions: Ga 207 and S 283. The root mean square of all the frequencies at Γ, with the three acoustic ones as zero, is 255 cm⁻¹."]}, "run_times": {"this_calculation": ["Our DFT code, revPBE+D3 DFPT Γ-point phonons with their ground state (10 atoms, 72 k-points): 11 s on 16 vCPUs (AMD EPYC)."]}}